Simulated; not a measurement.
{"formula": "MgSb4Se7", "space_group": "C2/m", "property": "band gap under pressure", "method": {"name": "r²SCAN+rVV10, from cells of slightly less and more volume with the shape and atoms relaxed, at 0 K", "program": "dft", "known_error": "In our tests of r²SCAN on nine mostly stiff crystals without moments, the gap's dE/d ln V was on average 1.0 eV from the measured one and its dE/dP 7 meV per GPa, though a soft crystal's error per GPa can be many times that."}, "notes": ["The slopes leave out spin–orbit coupling, which can change them.", "The remaining notes are on the crystal's structure and ground state.", "Without spin–orbit coupling, a narrow gap in r²SCAN+rVV10 of a compound of Sb, Te, Hg or Tl can be too wide as well as too narrow.", "With spin–orbit coupling a gap in r²SCAN+rVV10 is usually too narrow, so it needn't be nearer the real one than the gap without."], "caution": "Some of these results are doubtful; see the notes after them.", "values": {"gap_slope_with_pressure_meV_per_GPa": -34.1, "gap_slope_with_log_volume_eV": 0.99, "least_direct_gap_slope_with_log_volume_eV": 0.99, "hydrostatic_bulk_modulus_GPa": 29.0}, "structure": {"cell": {"a": 13.326, "b": 4.019, "c": 12.478, "beta": 105.13}, "sites": [["Mg", "2a", 0, 0, 0], ["Sb", "4i", 0.1251, 0, 0.4384], ["Sb", "4i", 0.3304, 0, 0.155], ["Se", "2d", 0, 0.5, 0.5], ["Se", "4i", 0.0262, 0, 0.7974], ["Se", "4i", 0.2599, 0, 0.6401], ["Se", "4i", 0.3503, 0, 0.9516]], "relaxed_in": "r²SCAN+rVV10", "starting_structure": "a calculated one, made by putting other elements into a structure from the Materials Project or the Crystallography Open Database and relaxing it with the learned potential PET-OMat"}, "ground_state": {"method": "r²SCAN+rVV10", "program": "dft", "energy_above_hull_meV_per_atom": 13, "band_gap_eV": 0.53, "band_gap_with_spin_orbit_eV": 0.41, "magnetic_order": "none"}, "notes_on_the_results": {"notes": ["With 2% less and more volume (steps of 0.02 in ln V), and the shape and atoms relaxed, the pressure changes by +0.63 and −0.53 GPa, which is a bulk modulus of 29.0 GPa. Each 1% of volume changes a by 0.26%, b by 0.14% and c by 0.58%, and the angles too.", "The r²SCAN+rVV10 gap changes by −22 meV when squeezed and by +17 meV when stretched, so dE/d ln V is 0.99 eV and dE/dP is −34.1 meV per GPa.", "The gap stays direct, so the least direct gap has nearly the same slope.", "A slope of under 1 eV in the volume is within the method's error, so even its sign is unsure."]}, "run_times": {"this_property": ["r²SCAN+rVV10 relaxation in a fixed cell, 9 runs (12 atoms, 120 k-points): from 14 s (4 steps) to 24 s (6 steps) on 16 vCPUs (AMD EPYC), summing to 3.0 min.", "r²SCAN+rVV10 single point with band energies, 3 runs (12 atoms, 80 k-points, bands at 52 k-points): 9 to 13 s each on 16 vCPUs (AMD EPYC), summing to 32 s.", "Together these used 56 vCPU-minutes."]}}